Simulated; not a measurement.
{"formula": "C7H6BrNO", "space_group": "P2_1/c", "property": "electric field gradients and quadrupole couplings", "method": {"name": "r²SCAN+rVV10", "program": "dft", "known_error": "In our tests on 74 crystals, 83 quadrupole couplings of various elements lay typically 10% from the measured ones, and within 25% four times in five, though small ones can be far off."}, "notes": ["The gradients are for atoms at rest. Vzz is the tensor's principal value of largest size. A coupling is the size of eQVzz/h, for the isotope's tabulated quadrupole moment Q (Stone, IAEA, INDC(NDS)-0833, 2021). A site's number counts its element's sites in the structure's order.", "Our tests had no ²H, and no ¹⁴N in a molecule. Where water or a CH₃, NH₃ or NH₄ group turns, a measured coupling is an average, and can be far smaller.", "The remaining notes are on the crystal's structure and ground state.", "In a crystal of molecules, the gap in r²SCAN+rVV10 was typically 35 to 45% narrower than by G₀W₀ in our tests."], "structure": {"cell": {"a": 7.647, "b": 3.927, "c": 22.95, "beta": 98.87}, "sites": [["C", "4e", 0.0131, 0.1299, 0.3205], ["C", "4e", 0.0679, 0.6195, 0.5919], ["C", "4e", 0.1034, 0.4963, 0.4241], ["C", "4e", 0.1138, 0.6973, 0.1439], ["C", "4e", 0.1847, 0.2529, 0.8371], ["C", "4e", 0.2351, 0.0653, 0.889], ["C", "4e", 0.4138, 0.5647, 0.4053], ["H", "4e", 0.0205, 0.4833, 0.2196], ["H", "4e", 0.1381, 0.6423, 0.4642], ["H", "4e", 0.167, 0.5611, 0.5644], ["H", "4e", 0.2473, 0.6022, 0.1566], ["H", "4e", 0.3665, -0.0147, 0.5069], ["H", "4e", 0.4846, -0.0075, 0.1207], ["O", "4e", 0.372, 0.1325, 0.5423], ["N", "4e", 0.4525, 0.7333, 0.9491], ["Br", "4e", 0.3518, 0.1332, 0.2865]], "relaxed_in": "r²SCAN+rVV10", "starting_structure": "a measured one from the Crystallography Open Database"}, "values": {"sites": {"C1": {"Vzz_1e21_V_per_m2": 2.57, "asymmetry": 0.31}, "C2": {"Vzz_1e21_V_per_m2": 3.13, "asymmetry": 0.01}, "C3": {"Vzz_1e21_V_per_m2": 2.82, "asymmetry": 0.3}, "C4": {"Vzz_1e21_V_per_m2": 3.17, "asymmetry": 0.11}, "C5": {"Vzz_1e21_V_per_m2": -3.38, "asymmetry": 0.78}, "C6": {"Vzz_1e21_V_per_m2": 1.92, "asymmetry": 0.41}, "C7": {"Vzz_1e21_V_per_m2": 2.39, "asymmetry": 0.35}, "H1": {"Vzz_1e21_V_per_m2": 2.88, "asymmetry": 0.06, "isotope": "2H", "quadrupole_coupling_size_MHz": 0.199, "highest_NQR_line_MHz": 0.152}, "H2": {"Vzz_1e21_V_per_m2": 2.92, "asymmetry": 0.06, "isotope": "2H", "quadrupole_coupling_size_MHz": 0.202, "highest_NQR_line_MHz": 0.155}, "H3": {"Vzz_1e21_V_per_m2": 2.86, "asymmetry": 0.07, "isotope": "2H", "quadrupole_coupling_size_MHz": 0.197, "highest_NQR_line_MHz": 0.151}, "H4": {"Vzz_1e21_V_per_m2": 2.87, "asymmetry": 0.06, "isotope": "2H", "quadrupole_coupling_size_MHz": 0.198, "highest_NQR_line_MHz": 0.151}, "H5": {"Vzz_1e21_V_per_m2": 2.86, "asymmetry": 0.25, "isotope": "2H", "quadrupole_coupling_size_MHz": 0.198, "highest_NQR_line_MHz": 0.161}, "H6": {"Vzz_1e21_V_per_m2": 2.74, "asymmetry": 0.07, "isotope": "2H", "quadrupole_coupling_size_MHz": 0.189, "highest_NQR_line_MHz": 0.145}, "O": {"Vzz_1e21_V_per_m2": 20.3, "asymmetry": 0.63, "isotope": "17O", "quadrupole_coupling_size_MHz": 12.6, "highest_NQR_line_MHz": 3.53}, "N": {"Vzz_1e21_V_per_m2": -10.5, "asymmetry": 0.69, "isotope": "14N", "quadrupole_coupling_size_MHz": 5.19, "highest_NQR_line_MHz": 4.79}, "Br": {"Vzz_1e21_V_per_m2": 73.3, "asymmetry": 0.11, "Vzz_axis": "towards a neighbouring C", "isotope": "79Br", "quadrupole_coupling_size_MHz": 547, "highest_NQR_line_MHz": 274}}}, "ground_state": {"method": "r²SCAN+rVV10", "program": "dft", "energy_above_hull_meV_per_atom": 403, "magnetic_order": "none"}, "notes_on_the_results": {"notes": ["Among the atoms of Br, Vzz lies along 2 different directions.", "By Löwdin's projections, Br's p orbital along the axis of Vzz holds 1.21 electrons, and the two across it 1.94 each on average. These counts move charge from anions to cations, so they compare only between sites with like neighbours, and to about 0.03 electron. In our tests such counts followed large changes of a gradient, but not always those of about 10%."]}, "run_times": {"this_property": ["r²SCAN+rVV10 single point with electric field gradients (64 atoms, 70 k-points): 41 s on 16 vCPUs (Intel Xeon).", "r²SCAN+rVV10 single point (64 atoms, 70 k-points): 76 s on 16 vCPUs (Intel Xeon).", "Together these used 31 vCPU-minutes."]}}